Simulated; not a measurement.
{"step": "Si–H → bare Si + H on a nearby anion, in a cell of charge +1", "site": "a dangling bond on Si, backed by two Si and one O", "place": "0.7 Å into the Si₀.₇₅Ge₀.₂₅ from interface 2, strained Si₀.₇₅Ge₀.₂₅(001) under SiO₂", "stack": "SiO₂ on strained Si₀.₇₅Ge₀.₂₅(001)", "series": ["H that leaves one passivated site, to end on a nearby anion (at H111, a dangling bond on Si, backed by two Si and one O) in a stack of SiO₂ on strained Si₀.₇₅Ge₀.₂₅(001), by the charge", "the step X–H → bare X + H on a nearby anion, in a cell of charge +1 (X is the site's own atom), at the dangling bonds in a stack of SiO₂ on strained Si₀.₇₅Ge₀.₂₅(001)"], "model": "The clean cell has 208 atoms and is 10.9 × 10.9 Å in the plane. It repeats 18 Å of Si₀.₇₅Ge₀.₂₅ and 12 Å of amorphous SiO₂, with no vacuum. In the plane the Si₀.₇₅Ge₀.₂₅ has r²SCAN's lattice constant of Si (a = 5.444 Å). The alloy is ordered, but its atoms that bond to the film's anions are all Si, and so are those that bear H. Its band edges are those of a 16-atom cell of another order, which in r²SCAN lay within 0.06 eV (about 10% of the gap) of the mean of six random 64-atom ones. The film is one small, fully bonded network of about 2.2 g/cm³, which stands in for the glass. The channel's atoms with one, two and three bonds to O number 2, 5 and 2 at interface 1, and 2, 5 and 0 at interface 2. The cell has the bonds of a model of SiO₂ on Si(001). That is one of 48 networks that were annealed by switching bonds under a model of springs, with six H atoms on chosen sorts of site. The learned potential PET-MAD relaxed the lowest, and r²SCAN chose among eight for a low energy, a clean gap, a small field in the channel and a usual density. The cell was aged until 47 anneals and pushes with PET-MAD proposed nothing that r²SCAN put 0.01 eV lower. r²SCAN then relaxed its atoms and its period. A real interface has many local structures, and this is only one. The disorder of so small a cell leaves a built-in field of about 0.5 V/nm in the film, in HSE06, which shifts its levels with depth. The alloy's order has two planes of pure Si and two of half Ge in turn, which a trend with depth will follow. The three planes beside interface 2 have no Ge.", "method": "Plane-wave PAW DFT in our DFT code, with waves that fade out about a cutoff of 510 eV and end at 561, the one k-point (¼, ¼, ¼) and 0.01 eV of Gaussian smearing. A model of springs sketched routes for this step, with its possible partners and the sides from which they meet. A learned potential followed those, and proposed 4 routes. The meta-GGA r²SCAN took a single point at each one's top, and relaxed the ends of the lowest 3, with all atoms free in a fixed lattice. It ran a climbing-image nudged elastic band of five inner images on 1 of them. The screened hybrid HSE06 then relaxed that route's ends and band again. The values in the double range-separated hybrid HISS are single points on HSE06's structures. A charge's periodic images are removed by this study's own solution of Komsa and Pasquarello's model for layered dielectrics. A band edge is the bulk's in the same functional, lined up by the potential in its layer. Every functional's start, top and end were solved with a search for lower electronic states. This is one step at one site of one model, and another mechanism can be lower. The energies have no vibrations, tunnelling or temperature.", "known_errors": "Against 10 measured activation energies of H₂'s reaction with dangling bonds and of the H's loss, with zero-point terms, HSE06 was 0.35 eV off on average (16% of their size). That missed our marks, but beat predicting no change between like cases. The others' mean misses were: HISS 0.36 eV (17%), r²SCAN 0.39 eV (18%). At the Si and Ge of a channel, its barriers counted from H₂ in the gas were on average 0.33 eV too low (21%), and its energies to free an H atom 0.48 eV too high (18%). Some of the measured barriers count from H₂ dissolved in the oxide, which could move that first error by 0.1 eV (6%) either way. Those are all in Si, SiGe, SiC or SiO₂, and no other material's, passivant's or step's energy was checked. In 162 cases drawn at random, a wider search from another seed found a top over 0.1 eV lower in r²SCAN for 11, by up to 1.05 eV (65% of its barrier). In 124 cases, VASP's r²SCAN barrier on the same structures differed by 0.01 eV on average (0.9%).", "notes": ["In r²SCAN the end lies under 0.03 eV below the top, and so is hardly a minimum.", "In HSE06, HISS and r²SCAN the start has a hole in the stack's own bands, or on atoms further from the site. Its energy then may depend on this thin cell, so no barrier or reaction energy uses it."], "conventions": "The reaction energy is the end's less the start's. Each is this route's own local minimum, with the reactants or the products side by side, and their lowest form can lie well under it. Atoms keep their numbers in the clean stack, but for added ones and the site's own H, which follow those, and z runs across the layers. Each near atom is given in one periodic image, so a bond may cross the cell's edge. An IAO charge is an atom's charge in our DFT code's intrinsic atomic orbitals. This thin cell's gap is wider than the bulk's, so it can hold a carrier on atoms that it would leave in a thick layer.", "bonds_in_HSE06": {"broken": ["Si1–H209"], "formed": ["O187–H209"]}, "reverse_barrier_eV": {"HSE06": 0.03, "HISS": 0.12, "r²SCAN": 0.0}, "eV over the neutral passivated site alone and a hole at the valence edge of Si₀.₇₅Ge₀.₂₅": {"top": {"HSE06": 1.95, "HISS": 1.99, "r²SCAN": 2.13}, "end": {"HSE06": 1.92, "HISS": 1.87, "r²SCAN": 2.13}}, "paths": {"HSE06": {"distance_along_it_angstrom": [0.0, 0.33, 0.65, 0.98, 1.33, 1.66, 1.92], "uncorrected_energy_eV": [0.0, 0.01, 0.06, 0.16, 0.49, 1.6, 1.54], "lengths_angstrom": {"Si1–H209": [1.46, 1.46, 1.46, 1.45, 1.5, 1.84, 2.09], "O187–H209": [2.17, 2.11, 2.01, 1.88, 1.61, 1.2, 1.04]}}, "r²SCAN": {"distance_along_it_angstrom": [0.0, 0.38, 0.69, 1.09, 1.41, 1.77, 1.82], "uncorrected_energy_eV": [0.0, 0.02, 0.08, 0.23, 0.68, 1.76, 1.76], "lengths_angstrom": {"Si1–H209": [1.46, 1.46, 1.46, 1.45, 1.56, 1.97, 2.02], "O187–H209": [2.2, 2.12, 2.01, 1.83, 1.53, 1.1, 1.08]}}}, "hydrogen's_vibrations_in_r²SCAN": {"moving_atoms_with_all_others_held": ["H209"], "harmonic_modes_per_cm": {"start": [644, 776, 2316], "top": [656, 768, 1193], "end": [667, 1188, 1556]}, "note": "The top's unstable mode needs atoms that are held here, so it isn't among these, and the top's zero-point term keeps a mode too many.", "zero_point_energy_to_add_eV": {"barrier": {"H": -0.069, "D": -0.049}, "reverse_barrier": {"H": -0.049, "D": -0.035}, "reaction_energy": {"H": -0.02, "D": -0.014}}}, "electrons_in_HSE06": {"gap of Si₀.₇₅Ge₀.₂₅, eV": 0.91, "start": {"iao_charges": {"H209": -0.11, "Si1": 0.71, "O187": -0.92}, "hirshfeld_spins": {"Ge25": 0.02, "Si22": 0.02, "Ge31": 0.02, "Ge33": 0.02}}, "top": {"iao_charges": {"H209": 0.2, "Si1": 0.57, "O187": -0.79}, "hirshfeld_spins": {"Si1": 0.27, "H209": 0.12, "O187": 0.11, "Si10": 0.07}, "localised orbitals over the valence edge of Si₀.₇₅Ge₀.₂₅": [{"eV": -0.26, "spin": "down", "filling": 0.0, "largest_shares": {"H209": 0.2, "Si1": 0.18, "O187": 0.08, "Si10": 0.08}}]}, "end": {"iao_charges": {"H209": 0.3, "Si1": 0.53, "O187": -0.76}, "hirshfeld_spins": {"Si1": 0.4, "H209": 0.11, "O187": 0.09, "Si10": 0.06}, "localised orbitals over the valence edge of Si₀.₇₅Ge₀.₂₅": [{"eV": 0.33, "spin": "down", "filling": 0.0, "largest_shares": {"Si1": 0.26, "H209": 0.2, "Si10": 0.07, "Si9": 0.06}}]}}, "ends_in_HSE06": {"start": [{"atom": "H209", "bonds_angstrom": {"Si1": 1.462}}, {"atom": "Si1", "bonds_angstrom": {"H209": 1.462, "O154": 1.633, "Si9": 2.336, "Si10": 2.35}, "bond_angles_degrees": [104.4, 106.2, 106.8, 107.5, 115.6, 116.8]}, {"atom": "O187", "bonds_angstrom": {"Si133": 1.625, "Si2": 1.642}, "bond_angles_degrees": [135.5]}], "end": [{"atom": "H209", "bonds_angstrom": {"O187": 1.041}}, {"atom": "Si1", "bonds_angstrom": {"O154": 1.621, "Si10": 2.321, "Si9": 2.326}, "bond_angles_degrees": [112.6, 112.9, 118.9]}, {"atom": "O187", "bonds_angstrom": {"H209": 1.041, "Si133": 1.721, "Si2": 1.805}, "bond_angles_degrees": [113.1, 114.2, 132.6]}]}, "near_atoms_in_HSE06_angstrom": {"start": {"H209": [-0.89, -0.14, -0.37], "O187": [1.14, 0.62, -0.51], "Si1": [-1.44, -1.08, 0.6], "Si133": [1.3, 0.31, -2.1], "Si2": [1.68, 1.78, 0.52], "O178": [-0.15, 0.11, -2.77], "O154": [-2.31, -2.17, -0.25], "Si10": [0.1, -2.32, 1.87], "O202": [2.1, -1.06, -2.35], "Si9": [-2.66, 0.26, 2.07], "Si13": [2.95, 0.42, 1.95], "Si12": [0.1, 3.07, 1.75], "O181": [2.04, 1.64, -2.69], "O175": [2.51, 2.85, -0.41], "O156": [-3.23, 1.95, -0.48], "O207": [-1.64, 2.26, -2.52], "Si142": [-1.23, 1.05, -3.51], "Si120": [2.89, -2.28, -1.63], "Si129": [-3.13, -2.64, -1.56], "O155": [3.96, -1.58, -0.64], "Si128": [2.76, 2.94, -2.02], "Si19": [-1.26, -3.69, 3.24], "Si22": [-4.0, -1.06, 3.41]}, "top, those over 0.1 Å from the start": {"H209": [0.0, 0.0, 0.0], "O187": [0.88, 0.66, -0.48], "Si1": [-1.31, -1.08, 0.71], "Si133": [1.19, 0.29, -2.11], "Si2": [1.63, 1.81, 0.62], "O178": [-0.26, 0.1, -2.76], "O154": [-2.05, -1.92, -0.46], "Si10": [0.15, -2.4, 1.95], "O202": [2.0, -1.08, -2.26], "O181": [1.96, 1.6, -2.63], "Si129": [-3.03, -2.53, -1.59]}, "end, those over 0.1 Å from the start": {"H209": [0.13, 0.13, -0.08], "O187": [0.89, 0.68, -0.51], "Si1": [-1.35, -1.1, 0.74], "Si133": [1.22, 0.29, -2.15], "Si2": [1.66, 1.85, 0.64], "O154": [-2.06, -1.93, -0.46], "Si10": [0.14, -2.4, 1.96], "O202": [2.02, -1.08, -2.26], "Si129": [-3.04, -2.54, -1.6]}}, "run_times": ["r²SCAN relaxation in our DFT code (208 atoms): 37 s on 16 vCPUs (AMD EPYC).", "r²SCAN single point with a search for lower states in our DFT code, 4 runs (208 atoms): 97 to 319 s each on 16 vCPUs (AMD EPYC, Intel Xeon).", "sketches of the reaction's routes from a model of springs: 4 s on 2 vCPUs (AMD EPYC).", "searches for saddles and their ends with a learned potential, and not DFT (208 atoms): 16 s on one shared H100.", "r²SCAN single point in our DFT code, 4 runs (208 atoms): 59 to 121 s each on 16 vCPUs (AMD EPYC, Intel Xeon).", "r²SCAN relaxation of a reaction's end in our DFT code, 6 runs (208 atoms): 83 to 343 s each on 16 vCPUs (AMD EPYC, AMD EPYC 9755, Intel Xeon).", "r²SCAN elastic band in our DFT code (208 atoms): 2,328 s on 16 vCPUs (Intel Xeon).", "HSE06 relaxation in our DFT code (208 atoms): 221 s on 16 vCPUs (AMD EPYC).", "HSE06 single point with a search for lower states in our DFT code (208 atoms): 34 s on one H100.", "HSE06 relaxation of a reaction's end in our DFT code, 2 runs (208 atoms): 570 to 620 s each on 16 vCPUs (AMD EPYC, Intel Xeon).", "HSE06 elastic band in our DFT code (208 atoms): 3,644 s on 32 vCPUs (AMD EPYC).", "HSE06 single point with a search for lower states in our DFT code, 3 runs (208 atoms): 458 to 733 s each on 32 vCPUs (AMD EPYC, Intel Xeon).", "HISS single point with a search for lower states in our DFT code, 3 runs (208 atoms): 475 to 845 s each on 32 vCPUs (AMD EPYC).", "HISS single point with a search for lower states in our DFT code (208 atoms): 58 s on one H200.", "r²SCAN displacements of hydrogen in our DFT code, 3 runs (208 atoms): 210 to 448 s each on 16 vCPUs (AMD EPYC, AMD EPYC 9755)."]}